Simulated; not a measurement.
{"formula": "Ti3TeS8", "space_group": "R-3m", "property": "dielectric response", "method": {"name": "r²SCAN perturbation theory for the field, and r²SCAN+rVV10 finite displacements for the vibrations, at 0 K", "program": "dft", "known_error": "In our tests against measurements, in r²SCAN, electronic permittivities over 5, in transition metals' compounds, were typically 16% too high (12 crystals)."}, "notes": ["In our tests on crystals that have gaps under 1.5 eV and no Pb or Bi, the electronic permittivity was up to 40% off.", "The indices and the reflectance, at normal incidence, hold well below the gap and above the vibrations, and the polarisability is by Clausius and Mossotti's relation. A single permittivity is a mean over directions, and the single index and the reflectance follow from the mean electronic permittivity. The principal indices are listed lowest first, and the birefringence is their spread.", "Tensors have x along a and y in the plane of a and b, and a Born tensor is that of the atom at its site's listed position, with a row for each direction of the field. An element's sites are numbered in the structure's order.", "The listed frequencies are harmonic, at Γ and transverse, with each degenerate set given once, and a negative one is imaginary. Stability away from Γ wasn't calculated.", "The values leave out spin–orbit coupling.", "The remaining notes are on the crystal's structure and ground state.", "Without spin–orbit coupling, a narrow gap in r²SCAN+rVV10 of a compound of Sb, Te, Hg or Tl can be too wide as well as too narrow."], "caution": "Some of these results are doubtful; see the notes after them.", "structure": {"cell": {"a": 7.069, "c": 17.687}, "sites": [["Ti", "9d", 0.5, 0, 0.5], ["Te", "3b", 0, 0, 0.5], ["S", "6c", 0, 0, 0.2442], ["S", "18h", 0.1582, 0.8418, 0.0871]], "relaxed_in": "r²SCAN+rVV10", "starting_structure": "a calculated one from the Alexandria database"}, "values": {"static_permittivity": null, "electronic_permittivity": 14.6, "ionic_permittivity": null, "refractive_index": 3.82, "principal_refractive_indices": [2.339, 4.378, 4.378], "birefringence": 2.038, "reflectance_below_the_gap": 0.342, "electronic_polarisability_Å3_per_formula_unit": 49.9, "static_permittivity_tensor": null, "electronic_permittivity_tensor": [[19.2, 0, 0], [0, 19.2, 0], [0, 0, 5.47]], "born_charges_e": [{"site": "Ti", "mean": 5.66, "tensor": [[7.34, 0, 0], [0, 8.14, -0.12], [0, 0.01, 1.49]]}, {"site": "Te", "mean": 6.48, "tensor": [[8.99, 0, 0], [0, 8.99, 0], [0, 0, 1.46]]}, {"site": "S1", "mean": -3.13, "tensor": [[-4.22, 0, 0], [0, -4.22, 0], [0, 0, -0.94]]}, {"site": "S2", "mean": -2.86, "tensor": [[-3.82, -0.24, 0.28], [-0.24, -4.1, -0.16], [-0.03, 0.02, -0.67]]}], "infrared_active_frequencies_cm-1": [-62, 42, 88, 116, 169, 188, 200, 245, 264, 348, 358, 364], "permittivity_that_each_adds": null, "other_optical_frequencies_cm-1": [122, 183, 224, 235, 254, 260, 270, 293, 322, 326], "highest_polar_longitudinal_frequency_cm-1": 374}, "ground_state": {"method": "r²SCAN+rVV10", "program": "dft", "energy_above_hull_meV_per_atom": 60, "magnetic_order": "none"}, "notes_on_the_results": {"notes": ["The least direct gap is only 0.74 eV in r²SCAN+rVV10, whose gaps are usually too narrow, so the electronic permittivity and the figures that grow with it may be too large. In our tests r²SCAN's ε∞ was 7% above measurement in GaAs, but 29% in Cu₂O, whose band edge has d states.", "The static permittivity is too unsure to count as a result. A vibration at Γ is imaginary, at 62i cm⁻¹, so in r²SCAN+rVV10 the crystal would distort, unless zero-point motion or heat holds it. The ions' response holds only at a minimum. Moving the atoms along the vibration at 62i cm⁻¹ would lower the space group to Cm or C2, or further, depending on how its components are combined. From the electrons and the real vibrations alone, the static permittivity would be 85.4 in the plane of a and b and 5.99 along c, with a mean of 58.9. That leaves out a polar vibration that came out imaginary or at zero, so a real crystal's value may be far higher for a field along that vibration's dipole.", "The lowest optical vibration's kinetic energy is 87% Ti, and the highest one's 51% S, 37% Ti and 12% Te.", "The structure's symmetry forbids piezoelectricity.", "The remaining notes are on the crystal's structure and ground state.", "The crystal's relaxation began in space group C2/m with 12 atoms in the primitive cell, and ended within 0.03 Å of the higher symmetry of space group R-3m."]}, "run_times": {"this_property": ["r²SCAN+rVV10 finite-difference Γ-point phonons with their ground state (12 atoms, 144 k-points): 3.3 min on 16 vCPUs (Intel Xeon).", "r²SCAN DFPT permittivity and Born charges with their ground state (12 atoms, 144 k-points, further k-points of its own for the field's response): 89 s on 16 vCPUs (AMD EPYC).", "Together these used 76 vCPU-minutes."]}}